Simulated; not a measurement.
{"formula": "SbPS4", "space_group": "P2_1/m", "property": "Bader charges", "method": {"name": "r²SCAN+rVV10, with Bader's analysis of the density", "program": "our DFT code", "known_error": "In our tests on over 100 crystals, our DFT code's and VASP's mean charges of an element differed by 0.01 e in the median, and by about 0.3 e at most, in perchlorates, where our DFT code's match a calculation with all the electrons."}, "notes": ["Sites are numbered by element in the order of the structure's list, and are given only where an element's atoms differ by 0.05 e or more.", "A Bader charge is not an oxidation state: in a salt it's usually smaller, and in an alloy it also counts how the atoms share the space.", "Our own script averages the atoms' charges, and gives any maximum of the density on a bond between two like atoms of a non-metal or metalloid to those atoms.", "The values leave out spin–orbit coupling.", "The remaining notes are on the crystal's structure and ground state.", "The gap in r²SCAN+rVV10 is typically 20 to 30% too narrow, by our tests."], "caution": "The crystal's structure or ground state is in some doubt; see the notes after the results.", "values": {"mean_charges_e": {"Sb": 1.32, "P": 1.61, "S": -0.73}, "charges_of_unlike_sites_e": {"S1": -0.7, "S2": -0.67, "S3": -0.78}, "mean_basin_volumes_Å3": {"Sb": 23.2, "P": 10.1, "S": 29.1}}, "structure": {"cell": {"a": 5.763, "b": 8.346, "c": 6.222, "beta": 90.95}, "sites": [["Sb", "2e", 0.0928, 0.25, 0.1986], ["P", "2e", 0.8489, 0.25, 0.6599], ["S", "2e", 0.199, 0.25, 0.5934], ["S", "2e", 0.7021, 0.25, 0.3513], ["S", "4f", 0.2524, 0.5631, 0.158]], "relaxed_in": "r²SCAN+rVV10", "starting_structure": "a calculated one from the Open Quantum Materials Database"}, "ground_state": {"method": "r²SCAN+rVV10", "program": "our DFT code", "energy_above_hull_meV_per_atom": 78, "magnetic_order": "none"}, "notes_on_the_results": {"notes": ["The remaining notes are on the crystal's structure and ground state.", "Started from a learned potential's guess instead, DFT relaxes the crystal into another form, with space group P2_1/m and 23.96 Å³ per atom, which is 34 meV per atom lower.", "The crystal lies 78 meV per atom above another structure of this formula, a measured one (COD 4101248) in space group P-1."]}, "run_times": {"this_property": ["Our DFT code, r²SCAN+rVV10 single point with Bader charges (12 atoms, 144 k-points): 12 s on 16 vCPUs (AMD EPYC)."]}}